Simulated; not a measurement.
{"formula": "Sr2CrTaO6", "space_group": "I4/m", "property": "relaxed structure and formation energy", "method": {"name": "r²SCAN+U (U = 1 eV on Cr)", "program": "dft", "known_error": "On oxides and halides with a U in our tests, it missed measured formation enthalpies by 0.03 eV per atom and volumes by 1% on average. Its competing phases and elements may have used any of our builds. Put on one zero, their energies agreed within 0.13 meV per atom in nine of ten, but about one magnetic run in fifty ended in another state."}, "notes": ["A learned potential took the relaxation's first steps, and DFT finished it. No distortion of lower symmetry was looked for, except any that an order of spins or orbitals brings, so the crystal may be unstable against one.", "The values with spin–orbit coupling rest on a further run, with no atom moved and the spins started along c. All the others leave it out.", "The hull is built from a list of measured and predicted phases of these elements, in the same method. Most of those were relaxed by a learned potential and then loosely by DFT, which in a few left the potential's cell as it was.", "The energies of the metals with a U, and of O₂, F₂ and Cl₂, each have a shift that is fitted to measured formation enthalpies.", "A label such as O1 counts that element's sites, in the structure's order.", "The formation energy is relative to fcc Sr (ferromagnetic in r²SCAN, unlike the real metal; the moments lower that metal by about 8 meV per Sr atom), Cr's fitted energy, bcc Ta and O₂'s fitted energy.", "Its gap is called direct or indirect in the zone of the magnetic cell, which is twice as large as the crystal's primitive cell and folds its bands.", "In our tests on oxides, the gap in r²SCAN with a U missed measured ones by 0.5 eV on average, and was about as often too wide as too narrow.", "r²SCAN+U can choose the wrong magnetic order, or give one to a crystal that really has none."], "structure": {"cell": {"a": 5.565, "c": 7.92}, "sites": [["Sr", "4d", 0, 0.5, 0.25], ["Cr", "2a", 0, 0, 0], ["Ta", "2b", 0, 0, 0.5], ["O", "4e", 0, 0, 0.2502], ["O", "8h", 0.223, 0.2774, 0]], "relaxed_in": "r²SCAN+U (U = 1 eV on Cr)", "before_relaxation": {"source": "a calculated one from the Alexandria database", "space_group": "P2_1/c", "cell": {"a": 5.659, "b": 5.64, "c": 9.772, "beta": 125.38}, "sites": [["Sr", "4e", 0.2473, 0.008, 0.7496], ["Cr", "2a", 0, 0, 0], ["Ta", "2d", 0.5, 0, 0.5], ["O", "4e", 0.2154, 0.2364, 0.4763], ["O", "4e", 0.24, 0.7387, 0.476], ["O", "4e", 0.2975, 0.003, 0.2514]]}}, "values": {"formation_energy_eV_per_atom": -3.21, "energy_above_hull_meV_per_atom": 0, "band_gap_eV": 2.71, "gap_is_direct": false, "least_direct_gap_eV": 3.02, "density_g_per_cm3": 6.83, "volume_Å3_per_atom": 12.26, "magnetic_order": "antiferromagnetic", "kind_of_order_is_decided_in_this_method": true, "net_moment_μB_per_formula_unit": 0.0, "formation_energy_with_spin_orbit_eV_per_atom": -3.209, "band_gap_with_spin_orbit_eV": 2.7, "dimensions_of_bonding": 3, "is_polar": false, "nearest_neighbours_Å": {"Cr–O": 1.98, "Ta–O": 1.98, "Sr–O": 2.64}, "neighbours": {"Sr": "12 O (4 at 2.64, 4 at 2.78 and 4 at 2.95 Å) [SrO₁₂ cuboctahedron]", "Cr": "6 O at 1.98 Å [CrO₆ octahedron]", "Ta": "6 O at 1.98 Å [TaO₆ octahedron]", "O1": "1 Ta at 1.98 Å, 1 Cr at 1.98 Å (Ta–O–Cr 180°) and 4 Sr at 2.78 Å", "O2": "1 Ta at 1.98 Å, 1 Cr at 1.98 Å (Ta–O–Cr 168°) and 4 Sr (2 at 2.64 and 2 at 2.95 Å)"}, "shortest_distances_of_other_pairs_Å": {"Sr–Cr": 3.41, "Sr–Ta": 3.41, "Sr–Sr": 3.93, "Cr–Ta": 3.93}, "lowest_mixture_of_other_formulas": [{"formula": "Sr5Ta4O15", "space_group": "P-3c1", "share_of_atoms": 0.533, "formation_energy_eV_per_atom": -3.421, "structure_is_from": "the Materials Project"}, {"formula": "SrCr2O4", "space_group": "Pmmn", "share_of_atoms": 0.311, "formation_energy_eV_per_atom": -2.66, "structure_is_from": "the Materials Project"}, {"formula": "Sr4CrTaO8", "space_group": "Cmmm", "share_of_atoms": 0.156, "formation_energy_eV_per_atom": -3.178, "structure_is_by_analogy": true}], "energy_above_that_mixture_meV_per_atom": -64}, "notes_on_the_results": {"notes": ["The crystal's relaxation began in space group P2_1/c with 20 atoms in the primitive cell, and ended within 0.03 Å of the higher symmetry of space group I4/m.", "Through its 12 O, Sr shares faces with 6 Sr, 4 Cr and 4 Ta, and corners with 12 Sr. Through its 6 O, Cr shares faces with 8 Sr, and corners with 6 Ta. Through its 6 O, Ta shares faces with 8 Sr, and corners with 6 Cr.", "Another structure of this formula, one from the Materials Project in space group C2/m, is level with the crystal, and has nearly the same volume.", "Another structure of this formula, one from the Materials Project in space group Fm-3m, lies 2 meV per atom above the crystal, which counts as a tie, and has nearly the same volume.", "Occupations of the d shells' natural orbitals, out of 1 for each spin, with U = 1 eV on Cr: Cr, majority 0.98 × 3, 0.30, 0.29 and minority 0.24 × 2, 0.11 × 2, 0.10."]}, "run_times": {"relaxation_and_ground_state": ["The learned potential PET-OMat, first guess at the structure, which DFT may not use (20 atoms): 8 s on 4 vCPUs (AMD EPYC).", "r²SCAN+U single point, 6 runs (20 atoms): from 13 s (24 k-points, spin-polarised, light settings) to 21 s (36 k-points, spin-polarised) on 4 vCPUs (AMD EPYC), summing to 96 s.", "r²SCAN+U single point, 7 runs (spin-polarised): from 11 s to 18 s (both of those: 40 atoms, 12 k-points, light settings) on 16 vCPUs (AMD EPYC), summing to 1.7 min.", "r²SCAN+U relaxation, 5 runs (spin-polarised): from 11 s (20 atoms, 36 k-points, 7 steps) to 66 s (40 atoms, 16 k-points, 12 steps) on 16 vCPUs (AMD EPYC), summing to 3.0 min.", "r²SCAN+U single point with band energies, 3 runs (20 atoms, spin-polarised): from 9 s (24 k-points, bands at 14 k-points) to 39 s (150 k-points, bands at 143 k-points) on 16 vCPUs (AMD EPYC), summing to 69 s.", "r²SCAN+U+SOC single point with band energies (20 atoms, 24 k-points, bands at 14 k-points): 25 s on 16 vCPUs (AMD EPYC).", "Together these used 1.8 vCPU-hours."]}}